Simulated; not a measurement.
{"formula": "Ba2Mg12Sn7", "space_group": "P-3", "property": "Bader charges", "method": {"name": "r²SCAN, with Bader's analysis of the density", "program": "our DFT code", "known_error": "In our tests on over 100 crystals, our DFT code's and VASP's mean charges of an element differed by 0.01 e in the median, and by about 0.3 e at most, in perchlorates, where our DFT code's match a calculation with all the electrons."}, "notes": ["Sites are numbered by element in the order of the structure's list, and are given only where an element's atoms differ by 0.05 e or more.", "A Bader charge is not an oxidation state: in a salt it's usually smaller, and in an alloy it also counts how the atoms share the space.", "Our own script averages the atoms' charges, and gives any maximum of the density on a bond between two like atoms of a non-metal or metalloid to those atoms.", "The values leave out spin–orbit coupling.", "The remaining notes are on the crystal's structure and ground state.", "With spin–orbit coupling a gap in r²SCAN is usually too narrow, so it needn't be nearer the real one than the gap without."], "caution": "The crystal's structure or ground state is in some doubt; see the notes after the results.", "structure": {"cell": {"a": 11.712, "c": 4.684}, "sites": [["Ba", "2d", "1/3", "2/3", 0.2422], ["Mg", "6g", 0.0508, 0.4279, 0.7499], ["Mg", "6g", 0.1137, 0.2581, 0.2409], ["Sn", "1a", 0, 0, 0], ["Sn", "6g", 0.1157, 0.7039, 0.7438]], "relaxed_in": "r²SCAN", "starting_structure": "a calculated one from the Alexandria database"}, "values": {"mean_charges_e": {"Ba": 1.25, "Mg": 1.47, "Sn": -2.88}, "charges_of_unlike_sites_e": {"Sn1": -2.59, "Sn2": -2.92}, "mean_basin_volumes_Å3": {"Ba": 29.7, "Mg": 8.5, "Sn": 56.4}}, "ground_state": {"method": "r²SCAN", "program": "our DFT code", "energy_above_hull_meV_per_atom": 0, "magnetic_order": "none"}, "notes_on_the_results": {"notes": ["The remaining notes are on the crystal's structure and ground state.", "In r²SCAN, a gap as narrow as this crystal's is often half the real one, or less."]}, "run_times": {"this_property": ["Our DFT code, r²SCAN single point with Bader charges (21 atoms, 81 k-points): 16 s on 16 vCPUs (AMD EPYC)."]}}